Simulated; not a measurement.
{"formula": "C8H6N2O3", "space_group": "P2_1/c", "property": "spin–orbit splittings at the band edges", "method": {"name": "r²SCAN with spin–orbit coupling", "program": "dft", "known_error": "In our tests on 11 semiconductors with no atom heavier than tellurium, r²SCAN's split-off energies were typically 5% under the measured ones (in Carrier and Wei, arXiv:cond-mat/0403409), while its gaps are usually too narrow, and its spin splittings have had only one test against measurement (Sakano et al., arXiv:1205.3005)."}, "notes": ["The bands, and so the gap, were made self-consistent with spin–orbit coupling, with no atom moved.", "The crystal has an inversion, which with time reversal keeps every level twofold, so no band's spins are split.", "Coordinates of k are in the reciprocal axes of the conventional cell.", "The remaining notes are on the crystal's structure and ground state.", "In a crystal of molecules, the gap in r²SCAN+rVV10 was typically 35 to 45% narrower than by G₀W₀ in our tests."], "structure": {"cell": {"a": 7.073, "b": 7.105, "c": 13.698, "beta": 92.87}, "sites": [["C", "4e", 0.115, 0.2123, 0.4328], ["C", "4e", 0.1609, 0.0951, 0.8999], ["C", "4e", 0.2436, 0.1231, 0.0623], ["C", "4e", 0.2402, 0.5056, 0.4843], ["C", "4e", 0.3135, 0.0743, 0.1545], ["C", "4e", 0.3072, 0.6881, 0.4983], ["C", "4e", 0.3809, 0.6085, 0.6686], ["C", "4e", 0.3776, 0.7376, 0.5918], ["H", "4e", 0.0752, 0.6466, 0.2254], ["H", "4e", 0.1049, 0.106, 0.5729], ["H", "4e", 0.3111, 0.1717, 0.2153], ["H", "4e", 0.3032, 0.7114, 0.9386], ["H", "4e", 0.3937, 0.4986, 0.063], ["H", "4e", 0.4333, 0.6526, 0.7405], ["O", "4e", 0.0346, 0.0865, 0.3842], ["O", "4e", 0.1365, 0.633, 0.2918], ["O", "4e", 0.4481, 0.5857, 0.1113], ["N", "4e", 0.1097, 0.0502, 0.8114], ["N", "4e", 0.1707, 0.2013, 0.5295]], "relaxed_in": "r²SCAN+rVV10", "starting_structure": "a measured one from the Crystallography Open Database"}, "values": {"r²SCAN_gap_without_the_coupling_eV": 2.02, "r²SCAN_gap_with_the_coupling_eV": 2.02, "valence_top_at": "zone-boundary point k = (0.5, 0.5, 0)", "conduction_bottom_at": "near k = (0.21, 0.02, 0.1)", "valence_spin_splitting_meV": 0, "valence_spin_splitting_coefficient_α_eV_Å": 0, "conduction_spin_splitting_meV": 0, "conduction_spin_splitting_coefficient_α_eV_Å": 0}, "ground_state": {"method": "r²SCAN+rVV10", "program": "dft", "energy_above_hull_meV_per_atom": 302, "magnetic_order": "none"}, "notes_on_the_results": {"notes": ["Without the coupling, neither edge is a threefold level that lies clear of the other bands, so no split-off energy is given.", "The remaining notes are on the crystal's structure and ground state.", "Its volume ends 7% smaller than in the measured structure from which it began. The calculation leaves out thermal and zero-point expansion."]}, "run_times": {"this_property": ["r²SCAN single point, 2 runs (76 atoms): 16 s (18 k-points) and 30 s (64 k-points) on 16 vCPUs (Intel Xeon).", "r²SCAN single point with band energies, 2 runs (76 atoms, 18 k-points): 51 s (bands at 67 k-points) and 58 s (bands at 49 k-points) on 16 vCPUs (Intel Xeon).", "r²SCAN+SOC single point with band energies (76 atoms, 18 k-points, with a search for the band edges over many further k-points): 38 s on 16 vCPUs (Intel Xeon).", "Together these used 51 vCPU-minutes."]}}